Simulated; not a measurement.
{"formula": "C10H12S3", "space_group": "C2/m", "property": "electric field gradients and quadrupole couplings", "method": {"name": "r²SCAN+rVV10", "program": "dft", "known_error": "In our tests on 74 crystals, 83 quadrupole couplings of various elements lay typically 10% from the measured ones, and within 25% four times in five, though small ones can be far off."}, "notes": ["The gradients are for atoms at rest. Vzz is the tensor's principal value of largest size. A coupling is the size of eQVzz/h, for the isotope's tabulated quadrupole moment Q (Stone, IAEA, INDC(NDS)-0833, 2021). A site's number counts its element's sites in the structure's order.", "Our tests had no ²H. Where water or a CH₃, NH₃ or NH₄ group turns, a measured coupling is an average, and can be far smaller.", "The remaining notes are on the crystal's structure and ground state.", "In a crystal of molecules, the gap in r²SCAN+rVV10 was typically 35 to 45% narrower than by G₀W₀ in our tests."], "caution": "Some of these results are doubtful; see the notes after them.", "values": {"sites": {"C1": {"Vzz_1e21_V_per_m2": -2.95, "asymmetry": 0.38}, "C2": {"Vzz_1e21_V_per_m2": -0.5, "asymmetry": 0.49}, "C3": {"Vzz_1e21_V_per_m2": 2.55, "asymmetry": 0.99}, "C4": {"Vzz_1e21_V_per_m2": 1.03, "asymmetry": 0.17}, "C5": {"Vzz_1e21_V_per_m2": 1.4, "asymmetry": 0.56}, "C6": {"Vzz_1e21_V_per_m2": 0.85, "asymmetry": 0.73}, "H1": {"Vzz_1e21_V_per_m2": 2.77, "asymmetry": 0.02, "isotope": "2H", "quadrupole_coupling_size_MHz": 0.192, "highest_NQR_line_MHz": 0.144}, "H2": {"Vzz_1e21_V_per_m2": 2.72, "asymmetry": 0.01, "isotope": "2H", "quadrupole_coupling_size_MHz": 0.188, "highest_NQR_line_MHz": 0.141}, "H3": {"Vzz_1e21_V_per_m2": 2.87, "asymmetry": 0.05, "isotope": "2H", "quadrupole_coupling_size_MHz": 0.199, "highest_NQR_line_MHz": 0.151}, "H4": {"Vzz_1e21_V_per_m2": 2.74, "asymmetry": 0.03, "isotope": "2H", "quadrupole_coupling_size_MHz": 0.189, "highest_NQR_line_MHz": 0.143}, "H5": {"Vzz_1e21_V_per_m2": 2.73, "asymmetry": 0.04, "isotope": "2H", "quadrupole_coupling_size_MHz": 0.189, "highest_NQR_line_MHz": 0.143}, "H6": {"Vzz_1e21_V_per_m2": 2.68, "asymmetry": 0.02, "isotope": "2H", "quadrupole_coupling_size_MHz": 0.185, "highest_NQR_line_MHz": 0.14}, "H7": {"Vzz_1e21_V_per_m2": 2.71, "asymmetry": 0.02, "isotope": "2H", "quadrupole_coupling_size_MHz": 0.187, "highest_NQR_line_MHz": 0.142}, "S1": {"Vzz_1e21_V_per_m2": 19.2, "asymmetry": 1.0, "isotope": "33S", "quadrupole_coupling_size_MHz": 32.1, "highest_NQR_line_MHz": 18.6}, "S2": {"Vzz_1e21_V_per_m2": 10.9, "asymmetry": 0.52, "Vzz_axis": "at 17° to its shortest bond (to C)", "isotope": "33S", "quadrupole_coupling_size_MHz": 18.3, "highest_NQR_line_MHz": 9.57}}}, "structure": {"cell": {"a": 14.017, "b": 11.135, "c": 7.898, "beta": 125.35}, "sites": [["C", "4i", 0.1384, 0, 0.2652], ["C", "4i", 0.3329, 0, 0.2435], ["C", "8j", 0.1299, 0.2171, 0.2508], ["C", "8j", 0.156, 0.3371, 0.2017], ["C", "8j", 0.1741, 0.1112, 0.2314], ["C", "8j", 0.2434, 0.3881, 0.8325], ["H", "4i", 0.3895, 0, 0.19], ["H", "4i", 0.3903, 0, 0.4136], ["H", "8j", 0.1076, 0.4072, 0.2174], ["H", "8j", 0.1318, 0.3378, 0.0428], ["H", "8j", 0.1889, 0.3075, 0.7715], ["H", "8j", 0.2057, 0.1172, -0.0025], ["H", "8j", 0.2494, 0.3579, 0.3059], ["S", "4i", 0.0428, 0, 0.3405], ["S", "8j", 0.0402, 0.21, 0.3294]], "relaxed_in": "r²SCAN+rVV10", "starting_structure": "a measured one from the Crystallography Open Database"}, "ground_state": {"method": "r²SCAN+rVV10", "program": "dft", "energy_above_hull_meV_per_atom": 96, "magnetic_order": "none"}, "notes_on_the_results": {"notes": ["By Löwdin's projections, S1's p orbital along the axis of Vzz holds 1.06 electrons, and the two across it 1.44 each on average; S2's p orbital along the axis of Vzz holds 1.12 electrons, and the two across it 1.55 each on average. These counts move charge from anions to cations, so they compare only between sites with like neighbours, and to about 0.03 electron. In our tests such counts followed large changes of a gradient, but not always those of about 10%.", "Where the asymmetry is near 1, Vzz's sign and axis say little.", "The remaining notes are on the crystal's structure and ground state.", "Its volume ends 6% smaller than in the measured structure from which it began. The calculation leaves out thermal and zero-point expansion."]}, "run_times": {"this_property": ["r²SCAN+rVV10 single point with electric field gradients (50 atoms, 105 k-points): 17 s on 16 vCPUs (AMD EPYC).", "r²SCAN+rVV10 single point (50 atoms, 105 k-points): 29 s on 16 vCPUs (AMD EPYC).", "Together these used 12 vCPU-minutes."]}}